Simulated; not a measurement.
{"series": "Core levels after adsorption of the compounds MF4 on hydroxylated α-Al₂O₃(0001), with 15.3 bridging OH per nm²", "what_changes": "the central atom M", "about": "These values are gathered from the members' own records, and the series may have further members that aren't given here. A pair of members is compared in the methods that have both. The methods disagree on it if two put it in opposite orders, each by more than any stated margin, and it's otherwise too close to tell if one is within that margin. Signs are counted likewise. A percentage is null where the mean size is within the margin. Agreement between methods doesn't show that they're right.", "quantities": [{"quantity": "shift of the named atom's line from the free molecule's, in eV", "methods_and_checks": ["Plane-wave PAW DFT in VASP 6.6.1, as the difference of total energies with and without a core hole, corrected on a surface for the hole's periodic images. Each functional takes the same structure, which r²SCAN+rVV10 in our DFT code relaxed, mostly from a learned potential's proposal. Each element's binding energies are tied to one measured line, so the functionals' agreement on their size shows little, and it's their changes between members that test them. The runs have a frozen core, and on our test molecules r²SCAN's 2p shifts of Al, Si, P and S were on average 6 to 7% larger than all-electron PySCF's, by up to 0.6 eV, and some metals' were off by as large a share or more. A small shift whose initial- and final-state parts nearly cancel can be off by a larger one. A member with unlike atoms of an element gives the sort that its note names. Unless the quantity names an element, that atom can be of another element from one member to the next, as the one that binds comes first. Outside metals each face has its own zero, its vacuum level, so a change of binding energy between faces includes that of their potentials, and spectra wouldn't show it as it stands. Members can differ in their site and coverage, and their own records have the known errors."], "members": [{"member": "SiF4", "note": "2p3/2 of Si in SiF4, bonded to 4 F, and to O of the surface; counted from free SiF4's Si bonded to 4 F; its own record has a doubt; its sort is unchecked against measurements", "r²SCAN": -3.5, "HSE06": -3.57, "PBEsol": -3.53}, {"member": "GeF4", "note": "3d5/2 of Ge in GeF4, bonded to 4 F, and to O of the surface; counted from free GeF4's Ge bonded to 4 F; its own record has a doubt; its sort is unchecked against measurements. Its energy was slow to settle, probably as electrons drifted into a level that the hole pulls down, so every functional's value may include some or all of that transfer.", "r²SCAN": -3.74, "HSE06": -3.75, "PBEsol": -3.78}, {"member": "ZrF4", "note": "3d5/2 of Zr in ZrF4, bonded to 4 F, and to 3 O of the surface; counted from free ZrF4's Zr bonded to 4 F; its sort is unchecked against measurements", "r²SCAN": -4.16, "HSE06": -4.22, "PBEsol": -4.2}, {"member": "SnF4", "note": "3d5/2 of Sn in SnF4, bonded to 4 F, and to 2 O of the surface; counted from free SnF4's Sn bonded to 4 F; its sort is unchecked against measurements", "r²SCAN": -4.91, "HSE06": -4.95, "PBEsol": -4.93}, {"member": "HfF4", "note": "4f7/2 of Hf in HfF4, bonded to 4 F, and to 3 O of the surface; counted from free HfF4's Hf bonded to 4 F; its sort is unchecked against measurements", "r²SCAN": -4.36, "HSE06": -4.43, "PBEsol": -4.4}], "agreement": {"margin": 0.1, "all methods": {"on_each_member's_sign": {"agree": 5, "disagree": 0}, "on_each_pair's_order": {"agree": 10, "disagree": 0}}, "HSE06 against r²SCAN": {"on_each_member's_sign": {"agree": 5, "disagree": 0}, "on_each_pair's_order": {"agree": 10, "disagree": 0}, "mean_difference": -0.05, "mean_absolute_difference_as_percent_of_the_mean_size": 1.2, "mean_absolute_difference_in_changes_between_members_as_percent_of_their_mean_size": 4.4}, "PBEsol against r²SCAN": {"on_each_member's_sign": {"agree": 5, "disagree": 0}, "on_each_pair's_order": {"agree": 10, "disagree": 0}, "mean_difference": -0.034, "mean_absolute_difference_as_percent_of_the_mean_size": 0.8, "mean_absolute_difference_in_changes_between_members_as_percent_of_their_mean_size": 1.5}}}, {"quantity": "F 1s binding energy from the clean face's vacuum level, in eV", "methods_and_checks": ["Plane-wave PAW DFT in VASP 6.6.1, as the difference of total energies with and without a core hole, corrected on a surface for the hole's periodic images. Each functional takes the same structure, which r²SCAN+rVV10 in our DFT code relaxed, mostly from a learned potential's proposal. Each element's binding energies are tied to one measured line, so the functionals' agreement on their size shows little, and it's their changes between members that test them. The runs have a frozen core, and on our test molecules r²SCAN's 2p shifts of Al, Si, P and S were on average 6 to 7% larger than all-electron PySCF's, by up to 0.6 eV, and some metals' were off by as large a share or more. A small shift whose initial- and final-state parts nearly cancel can be off by a larger one. A member with unlike atoms of an element gives the sort that its note names. Unless the quantity names an element, that atom can be of another element from one member to the next, as the one that binds comes first. Outside metals each face has its own zero, its vacuum level, so a change of binding energy between faces includes that of their potentials, and spectra wouldn't show it as it stands. Members can differ in their site and coverage, and their own records have the known errors."], "members": [{"member": "SiF4", "note": "1s of F in SiF4, bonded to Si; its own record has a doubt; its sort is unchecked against measurements", "r²SCAN": 690.19, "HSE06": 690.09, "PBEsol": 690.21}, {"member": "TiF4", "note": "1s of F in TiF4, bonded to Ti; the mean of 2 at 689.10 and 2 at 689.48 in r²SCAN; its own record has a doubt; its sort is unchecked against measurements", "r²SCAN": 689.29, "HSE06": 689.29, "PBEsol": 689.27}, {"member": "GeF4", "note": "1s of F in GeF4, bonded to Ge; its own record has a doubt; its sort is unchecked against measurements", "r²SCAN": 690.01, "HSE06": 689.96, "PBEsol": 689.98}, {"member": "ZrF4", "note": "1s of F in ZrF4, bonded to Zr; the mean of 1 at 687.67 and 3 at 688.33 in r²SCAN; its sort is unchecked against measurements", "r²SCAN": 688.16, "HSE06": 688.07, "PBEsol": 688.2}, {"member": "SnF4", "note": "1s of F in SnF4, bonded to Sn; the mean of 2 at 688.18 and 2 at 688.42 in r²SCAN; its sort is unchecked against measurements", "r²SCAN": 688.3, "HSE06": 688.2, "PBEsol": 688.3}, {"member": "HfF4", "note": "1s of F in HfF4, bonded to Hf; the mean of 1 at 687.51 and 3 at 688.23 in r²SCAN; its sort is unchecked against measurements", "r²SCAN": 688.05, "HSE06": 687.95, "PBEsol": 688.1}], "agreement": {"margin": 0.1, "all methods": {"on_each_member's_sign": {"agree": 6, "disagree": 0}, "on_each_pair's_order": {"agree": 13, "disagree": 0, "too_close_to_tell": 2}}, "HSE06 against r²SCAN": {"on_each_member's_sign": {"agree": 6, "disagree": 0}, "on_each_pair's_order": {"agree": 15, "disagree": 0}, "mean_difference": -0.0733, "mean_absolute_difference_as_percent_of_the_mean_size": 0.0, "mean_absolute_difference_in_changes_between_members_as_percent_of_their_mean_size": 3.8}, "PBEsol against r²SCAN": {"on_each_member's_sign": {"agree": 6, "disagree": 0}, "on_each_pair's_order": {"agree": 13, "disagree": 0, "too_close_to_tell": 2}, "mean_difference": 0.01, "mean_absolute_difference_as_percent_of_the_mean_size": 0.0, "mean_absolute_difference_in_changes_between_members_as_percent_of_their_mean_size": 3.5}}}, {"quantity": "shift from the substrate's own line, of a surface atom that the species has changed, in eV", "methods_and_checks": ["Plane-wave PAW DFT in VASP 6.6.1, as the difference of total energies with and without a core hole, corrected on a surface for the hole's periodic images. Each functional takes the same structure, which r²SCAN+rVV10 in our DFT code relaxed, mostly from a learned potential's proposal. Each element's binding energies are tied to one measured line, so the functionals' agreement on their size shows little, and it's their changes between members that test them. The runs have a frozen core, and on our test molecules r²SCAN's 2p shifts of Al, Si, P and S were on average 6 to 7% larger than all-electron PySCF's, by up to 0.6 eV, and some metals' were off by as large a share or more. A small shift whose initial- and final-state parts nearly cancel can be off by a larger one. A member with unlike atoms of an element gives the sort that its note names. Unless the quantity names an element, that atom can be of another element from one member to the next, as the one that binds comes first. Outside metals each face has its own zero, its vacuum level, so a change of binding energy between faces includes that of their potentials, and spectra wouldn't show it as it stands. Members can differ in their site and coverage, and their own records have the known errors."], "members": [{"member": "SiF4", "note": "1s of surface O bonded to H and Al, and to Si of the species; its own record has a doubt; its sort is unchecked against measurements", "r²SCAN": 2.97, "HSE06": 3.0, "PBEsol": 2.79}, {"member": "TiF4", "note": "1s of surface O bonded to H and Al, and to Ti of the species; its own record has a doubt; its sort is unchecked against measurements", "r²SCAN": 2.35, "HSE06": 2.43, "PBEsol": 2.19}, {"member": "GeF4", "note": "1s of surface O bonded to H and Al, and to Ge of the species; its own record has a doubt; its sort is unchecked against measurements", "r²SCAN": 3.0, "HSE06": 3.06, "PBEsol": 2.82}, {"member": "ZrF4", "note": "1s of surface O bonded to H and 2 Al, and to Zr of the species; its sort is unchecked against measurements", "r²SCAN": 1.71, "HSE06": 1.76, "PBEsol": 1.58}, {"member": "SnF4", "note": "1s of surface O bonded to H and Al, and to Sn of the species; its sort is unchecked against measurements", "r²SCAN": 1.69, "HSE06": 1.71, "PBEsol": 1.54}, {"member": "HfF4", "note": "1s of surface O bonded to H and 2 Al, and to Hf of the species; its sort is unchecked against measurements", "r²SCAN": 1.71, "HSE06": 1.74, "PBEsol": 1.57}], "agreement": {"margin": 0.1, "all methods": {"on_each_member's_sign": {"agree": 6, "disagree": 0}, "on_each_pair's_order": {"agree": 11, "disagree": 0, "too_close_to_tell": 4}}, "HSE06 against r²SCAN": {"on_each_member's_sign": {"agree": 6, "disagree": 0}, "on_each_pair's_order": {"agree": 11, "disagree": 0, "too_close_to_tell": 4}, "mean_difference": 0.045, "mean_absolute_difference_as_percent_of_the_mean_size": 2.0, "mean_absolute_difference_in_changes_between_members_as_percent_of_their_mean_size": 3.7}, "PBEsol against r²SCAN": {"on_each_member's_sign": {"agree": 6, "disagree": 0}, "on_each_pair's_order": {"agree": 11, "disagree": 0, "too_close_to_tell": 4}, "mean_difference": -0.157, "mean_absolute_difference_as_percent_of_the_mean_size": 7.0, "mean_absolute_difference_in_changes_between_members_as_percent_of_their_mean_size": 3.5}}}]}